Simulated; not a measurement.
{"formula": "Rb2InTiI6", "space_group": "P-1", "property": "electric field gradients and quadrupole couplings", "method": {"name": "r²SCAN+U+rVV10 (U = 1.4 eV on Ti)", "program": "dft", "known_error": "In our tests on 74 crystals, none a known magnet or with a U, 83 quadrupole couplings lay typically 10% from the measured ones, but small ones can be far off, and in four salts with nearly degenerate d orbitals Fe's Mössbauer splittings were mostly 1.6 to 3 times too large."}, "notes": ["The gradients are for atoms at rest. Vzz is the tensor's principal value of largest size. A coupling is the size of eQVzz/h, for the isotope's tabulated quadrupole moment Q (Stone, IAEA, INDC(NDS)-0833, 2021). A site's number counts its element's sites in the structure's order.", "Spin–orbit coupling is left out, which can move the gradients at and beside In and I. In our tests it moved some heavy elements' by next to nothing, and Bi's in Bi₂Se₃ by over half.", "The gradients are those of the magnetic state, whose order, uneven filling of the orbitals or slight distortion can give a site a gradient or an asymmetry that the structure's symmetry forbids. Where it makes a site's atoms differ, the largest is given. An NQR line leaves out the hyperfine field of that order, which would split it.", "The remaining notes are on the crystal's structure and ground state.", "In our tests on five chlorides and bromides, the gap in r²SCAN with a U was up to 1.5 eV too narrow.", "r²SCAN+U+rVV10 can choose the wrong magnetic order, or give one to a crystal that really has none.", "A U can give moments to a compound with one d electron that really has none, as it does the metal SrVO₃, and VO₂, whose ions really pair.", "With a U, an order of the d orbitals can distort a crystal far more than it really does."], "caution": "Some of these results are doubtful; see the notes after them.", "structure": {"cell": {"a": 7.994, "b": 8.255, "c": 8.532, "alpha": 62.31, "beta": 62.85, "gamma": 63.31}, "sites": [["Rb", "2i", 0.2562, 0.2265, 0.2668], ["In", "1a", 0, 0, 0], ["Ti", "1h", 0.5, 0.5, 0.5], ["I", "2i", 0.1798, 0.3531, 0.6746], ["I", "2i", 0.2727, 0.7856, 0.6807], ["I", "2i", 0.3584, 0.7556, 0.1902]], "relaxed_in": "r²SCAN+U+rVV10 (U = 1.4 eV on Ti)", "starting_structure": "a calculated one from the Alexandria database"}, "values": {"sites": {"Rb": {"Vzz_1e21_V_per_m2": -1.32, "asymmetry": 0.71, "isotope": "87Rb", "quadrupole_coupling_size_MHz": 4.27, "highest_NQR_line_MHz": 2.31}, "In": {"Vzz_1e21_V_per_m2": -1.35, "asymmetry": 0.9, "isotope": "115In", "quadrupole_coupling_size_MHz": 25.1, "highest_NQR_line_MHz": 3.89}, "Ti": {"Vzz_1e21_V_per_m2": 7.51, "asymmetry": 0.17, "isotope": "49Ti", "quadrupole_coupling_size_MHz": 44.9, "highest_NQR_line_MHz": 9.58}, "I1": {"Vzz_1e21_V_per_m2": 28.1, "asymmetry": 0.09, "Vzz_axis": "towards a neighbouring Ti", "isotope": "127I", "quadrupole_coupling_size_MHz": 467, "highest_NQR_line_MHz": 140}, "I2": {"Vzz_1e21_V_per_m2": 28.9, "asymmetry": 0.1, "Vzz_axis": "towards a neighbouring Ti", "isotope": "127I", "quadrupole_coupling_size_MHz": 481, "highest_NQR_line_MHz": 144}, "I3": {"Vzz_1e21_V_per_m2": 30.0, "asymmetry": 0.04, "Vzz_axis": "towards a neighbouring Ti", "isotope": "127I", "quadrupole_coupling_size_MHz": 499, "highest_NQR_line_MHz": 150}}}, "ground_state": {"method": "r²SCAN+U+rVV10", "program": "dft", "energy_above_hull_meV_per_atom": 43, "magnetic_order": "antiferromagnetic"}, "notes_on_the_results": {"notes": ["By Löwdin's projections, I1's p orbital along the axis of Vzz holds 1.66 electrons, and the two across it 1.89 each on average; I2's p orbital along the axis of Vzz holds 1.66 electrons, and the two across it 1.91 each on average; I3's p orbital along the axis of Vzz holds 1.66 electrons, and the two across it 1.90 each on average. These counts move charge from anions to cations, so they compare only between sites with like neighbours, and to about 0.03 electron. In our tests such counts followed large changes of a gradient, but not always those of about 10%.", "Where the asymmetry is near 1, Vzz's sign and axis say little.", "The remaining notes are on the crystal's structure and ground state.", "The crystal's relaxation began in space group R-3 with 10 atoms in the primitive cell, and didn't keep that symmetry.", "The electrons with a U may settle in several states, and this is the lowest that a search found in this cell."]}, "run_times": {"this_property": ["r²SCAN+U+rVV10 single point with electric field gradients (20 atoms, 60 k-points, spin-polarised): 3.4 min on 16 vCPUs (Intel Xeon).", "r²SCAN+U+rVV10 single point (20 atoms, 60 k-points, spin-polarised): 4.0 min on 16 vCPUs (Intel Xeon).", "Together these used 2.0 vCPU-hours."]}}